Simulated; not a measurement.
{"material": "amorphous Sb₃₄Ge₁₅Se₅₁", "nominal_atomic_percent": {"Ge": 15.0, "Sb": 34.0, "Se": 51.0}, "how_its_cells_were_made": "A learned potential (a NEP) cooled 6 melts of about 100 atoms (starting temperature 1200 K) at 0.7 K/ps, under 0.3 GPa, and another, PET-MAD, annealed them. VASP, in r²SCAN+rVV10 without spin, then relaxed each glass's atoms and volume at 0 K. The melts were cooled under a load, which was chosen to bring six trial glasses near their measured densities. So fast a quench leaves more disorder than a real glass has, and the composition may really crystallise or unmix.", "cells": 6, "density": {"method": "The volume that VASP's r²SCAN+rVV10 gave after the learned potential's quench.", "known_error": "It was about 4% under the measured density in 32 chalcogenide glasses and films.", "g_per_cm3": 5.11}, "thermal_conductivity": {"method": "Calculated by the harmonic theory of Allen and Feldman, in r²SCAN+rVV10 without spin, by our plane-wave PAW DFT code. That relaxed each cell's atoms again at its volume, to 0.003 eV/Å, and found its force constants by perturbation theory, at 300 eV and Γ. They were interpolated to 4×4×4 wavevectors, with the long-ranged forces of the Born charges. Those forces are left out in cell 4, where the filled and empty levels at that k-point, which may be a defect's, lie within 0.5 eV, and the levels there are smeared by 0.05 eV. A mode's diffusivity sums its couplings to the others by the heat flux, and we gave that sum's delta function a Gaussian's standard deviation of 0.35 to 0.36 meV, which is four spacings of the lower half of the modes. The modes have Bose–Einstein statistics, and the structure is frozen at every temperature. Anharmonicity, the long free paths of sound waves, any electrons' heat and a film's interfaces are left out.", "known_error": "It usually reads low, and it failed its check on changes. For about 35 chalcogenide glasses and films at room temperature, it gave a median of about 0.75 of the measured value, and 0.6 to 1.15 for eight in ten. Most bulk selenides read about 0.7, as did Ge₂Sb₂Te₅, the best-measured film, while one laboratory's films and two Te-rich glasses mostly read high. It followed the changes among bulk Ge–Ga–Se glasses, but among like tellurides it did worse than assuming none. Other temperatures are unchecked, and many such glasses soften or crystallise below 600 K.", "numerical_tests": "In tests on about ten chalcogenide cells, another k-point moved the value at 300 K by up to 4%, and the recommended 500 eV by about 1% at most. Leaving out the Born charges' forces lowered it by 2 to 6%. VASP's force constants, with our own sum, gave 7% more in one cell. Twice the atoms moved GeSe₂'s by −1 ± 3%.", "at_300_k_w_per_m_k": 0.156, "its_standard_error_over_the_cells": 0.005, "by_cell_at_300_k_w_per_m_k": {"1": 0.145, "2": 0.159, "3": 0.156, "4": 0.14, "5": 0.167, "6": 0.167}, "thermal_diffusivity_at_300_k_mm2_per_s": 0.118, "by_temperature_w_per_m_k": {"100 K": 0.142, "150 K": 0.15, "200 K": 0.153, "250 K": 0.155, "300 K": 0.156, "400 K": 0.157, "500 K": 0.157, "600 K": 0.157}}, "minimum_thermal_conductivity": {"method": "Cahill and Pohl's formula, for comparison, with the speeds of sound from Voigt's averages of VASP's r²SCAN+rVV10 elastic constants. For those a learned potential proposed how the ions follow a strain.", "known_error": "It reads high. For about 35 chalcogenides, the value at 300 K was a median 1.3 times the measured one, and 1.1 to 2.1 for eight in ten. Such cells' Young's moduli average about 14% under the measured ones, so the speeds are probably a little low.", "longitudinal_and_transverse_speeds_km_per_s": [2.35, 1.25], "at_300_k_w_per_m_k": 0.27, "at_high_temperature_w_per_m_k": 0.28}, "thermodynamics": {"method": "Our harmonic sums over the same r²SCAN+rVV10 modes of our DFT code, at constant volume.", "known_error": "They weren't checked against measurements. They leave out anharmonicity, expansion, the glass transition and the configurational entropy.", "heat_capacity_j_per_g_k": {"100 K": 0.201, "150 K": 0.233, "200 K": 0.247, "250 K": 0.255, "300 K": 0.259, "400 K": 0.263, "500 K": 0.266, "600 K": 0.267}, "vibrational_entropy_at_300_k_j_per_k_and_mole_of_atoms": 43.6, "zero_point_energy_mev_per_atom": 23.4}, "vibrations": {"method": "Our sums over the same harmonic r²SCAN+rVV10 modes and Allen–Feldman diffusivities of our DFT code, with the cells pooled. A participation ratio is 1 where all atoms share a mode's energy equally.", "known_error": "They weren't checked against measurements. In four cells of various glasses, VASP's wavenumbers agreed within about 5 cm⁻¹ (root mean square). So small a cell describes the lowest band poorly, and overstates a localised mode's participation ratio.", "columns": ["per cent of the modes", "their mean diffusivity in mm²/s", "per cent of the conductivity at 300 K", "their mean participation ratio at Γ", "per cent of the infrared intensity at Γ, by the Born charges of cells 1, 2, 3, 5 and 6"], "by_wavenumber_per_cm": {"0 to 20": [2.4, 0.481, 10.1, 0.34, 0.5], "20 to 40": [9.0, 0.293, 23.3, 0.47, 2.6], "40 to 60": [12.0, 0.209, 22.0, 0.48, 3.7], "60 to 80": [12.5, 0.157, 17.2, 0.46, 6.6], "80 to 100": [11.0, 0.114, 10.9, 0.4, 7.1], "100 to 120": [7.5, 0.074, 4.8, 0.29, 6.6], "120 to 140": [4.3, 0.035, 1.3, 0.15, 6.3], "140 to 160": [6.6, 0.035, 2.0, 0.15, 11.9], "160 to 180": [7.2, 0.042, 2.5, 0.16, 13.5], "180 to 200": [8.0, 0.042, 2.8, 0.18, 12.1], "200 to 220": [7.5, 0.032, 1.9, 0.15, 8.3], "220 to 240": [3.7, 0.017, 0.5, 0.08, 4.8], "240 to 260": [3.1, 0.01, 0.3, 0.06, 5.7], "260 to 280": [2.7, 0.012, 0.3, 0.05, 6.0], "280 to 300": [1.9, 0.006, 0.1, 0.04, 3.0], "300 to 320": [0.5, 0.004, 0.0, 0.03, 1.1], "320 to 340": [0.1, 0.001, 0.0, 0.02, 0.3]}}, "dielectric_response": {"method": "Perturbation theory in r²SCAN+rVV10 by our DFT code, on one shifted k-point, with the ions' part from the harmonic modes at Γ. One soft mode can dominate that part in a cell, so these are medians over cells 1, 2, 3, 5 and 6.", "known_error": "These weren't checked against measurements, and defect levels in a quenched cell's gap can inflate them. In 99 chalcogenide cells the electronic constant was a median 6% above that of a method in VASP, and the static one 9%. In cells 1, 2, 3, 5 and 6, the program warned that the k-points may be too few for this response.", "electronic_dielectric_constant": 12.6, "static_dielectric_constant": 28.9, "mean_born_charges_e": {"Ge": 2.32, "Sb": 2.05, "Se": -2.05}}, "run_times": ["r²SCAN+rVV10 relaxation, perturbation theory with a field and Allen–Feldman sums in our DFT code, 5 runs (100 atoms): 1,003 to 1,605 s each on 16 vCPUs (AMD EPYC).", "r²SCAN+rVV10 relaxation, perturbation theory and Allen–Feldman sums in our DFT code (100 atoms): 872 s on 16 vCPUs (AMD EPYC)."]}